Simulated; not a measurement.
{"step": "Al(N(CH3)2)2I* → Al(N(CH3)2)2* + I*", "face": "η₂-CuAl(001)", "about": "Part of a network of reactions for the thermal atomic layer deposition of CuAl on itself. The slab was cut from the crystal at rev-vdW-DF2's lattice (a = 12.064, b = 4.085, c = 6.914 Å), and is 11.3 Å thick, with its lowest 70% of atoms held and Al and Cu outermost. That cell is monoclinic, with β = 124.9°. In rev-vdW-DF2 it had the lowest surface energy of 43 endings of 6 low-index faces that aren't polar, each in its smallest cell, at chemical potentials midway between those of the film's equilibria with its two neighbouring solids. In rev-vdW-DF2's tests of this slab with Cl, CO and an adatom, a finer k-mesh than the energies' moved an energy of adsorption by up to 0.02 eV (1.6%), a wider cell (where the site was the same) by 0.01 eV (1.1%), and more held layers by 0.05 eV (3.6%), where the percentages are of those energies' mean size. The film is taken to be this form of the crystal, though it may grow in another, or be amorphous.", "method": "Plane-wave PAW DFT in our DFT code. rev-vdW-DF2 made the structures and vibrations, from starts that learned potentials proposed, and r²SCAN+rVV10, optB88-vdW and RPBE are single points on those structures. optB88-vdW is close kin to rev-vdW-DF2, so their agreement shows little, and RPBE has no dispersion, so it binds large fragments too weakly. A star marks what is adsorbed. Each fragment is alone in its cell on a clean face, where a film that grows is crowded and rough. Energies are electronic, with no zero-point energy unless they say so. The slab is Al60Cu55, with its lowest 80 atoms held, in a cell of 1.23 nm² by 27.5 Å, with a dipole correction. Its k-mesh is 2×2 shifted for structures and 3×3 shifted for energies, which are extrapolated from a Gaussian smearing of 0.2 eV. Each energy had a search for lower electronic states. rev-vdW-DF2's also tested for a magnet, and the other methods have spin only where it found one. Wavenumbers are with the slab held still, so by the reduced mass the stretch of a bond to one of its atoms is too low, by up to about half where that atom is much the lighter. Reactants and products are each at their lowest found, and apart, from runs that aren't among those timed here. Free molecules and solids were relaxed in rev-vdW-DF2 too, in cells and meshes of their own, and each method has one cutoff for them and the slab. Atoms count as bonded within 1.22 times the sum of their covalent radii plus 0.1 Å, and hollows of different stacking aren't told apart.", "search": "The learned potential PET-MAD began 18 scans and 40 guesses with the bonds half made, and refined the lowest, which it also tried at 24 other places. Another learned potential climbed from 32 copies of the lowest tops. DFT tried 3 of the lowest paths, and a lower one may exist. Moves between sites and conformers are taken to be faster than the step. One calculator jumped between all these structures, which is the likely cause of any warning on its trajectory's energy.", "known_errors": ["Against 15 barriers of small molecules on Ru, Rh, Ir and NiAl, derived from measurements (three are those of functionals that match molecular beams, one of them RPBE), the mean absolute error was 0.41 eV (46% of the mean size) in rev-vdW-DF2, 0.50 (55%) in r²SCAN+rVV10, 0.35 (39%) in optB88-vdW and 0.16 (18%) in RPBE. On average rev-vdW-DF2 put the 7 from the gas 0.56 eV (77%) too low, the 5 splittings on the surface 0.29 eV (31%) too low and the 3 recombinations 0.28 eV (22%) too high. In rev-vdW-DF2, 29 differences between them of over 0.2 eV (0.87 on average) were 58% off, and 86% had the right sign. So rev-vdW-DF2 missed our pass mark (0.2 eV and 25%, with differences under 50% off and 85% right in sign). RPBE met it. Trends between faces are barely tested. No measured case had a halogen, a precursor or a large ligand, or was on Mo or a silicide.", "In all 26 whole reactions that were checked against tabulated enthalpies (of metal halides, carbonyls and RuO₄), all four methods put the way from the gaseous precursor to the film too far uphill, by a mean 1.6 to 1.9 eV a molecule (47% to 57% of the mean size). Their spread doesn't show this error, and how it's shared among the steps is unknown.", "A random 162 steps were searched again on PET-MAD alone, about three times as hard and from another seed. In rev-vdW-DF2 its top was over 0.1 eV lower (about 14% of a typical barrier) in 24, and that much higher in 11. Only 10 of the lower ones were converged saddles that lead to the products, and those were at most 0.5 eV lower.", "As a test of the program alone, VASP made r²SCAN+rVV10 single points on the same structures for 1099 steps of smaller fragments without spin. Its barriers differed from our DFT code's by a mean 0.004 eV (0.6% of their mean size), and by at most 0.03."], "outcome": "The top is a saddle that was converged on DFT's forces, with a negative curvature along its mode. DFT relaxations from its two sides gave the structures before and after it. Those could stop at 0.05 eV/Å, so either may be a shelf and no true minimum.", "top_above_the_reactants_eV": {"rev-vdW-DF2": 0.63, "r²SCAN+rVV10": 0.65, "optB88-vdW": 0.7, "RPBE": 0.63, "range": "0.07 eV, 11% of their mean size (0.07 eV without RPBE)"}, "top_above_the_free_molecule_eV": {"rev-vdW-DF2": -2.63, "r²SCAN+rVV10": -2.76, "optB88-vdW": -2.74, "RPBE": -0.97, "range": "1.79 eV, 79% of their mean size (0.13 eV without RPBE)", "signs": "agree"}, "reaction_energy_eV": {"rev-vdW-DF2": -0.05, "r²SCAN+rVV10": -0.06, "optB88-vdW": 0.02, "RPBE": -0.03, "range": "0.08 eV, of values near zero (0.08 eV without RPBE)", "signs": "too near zero to tell"}, "rates": {"about": "By transition-state theory, at kT/h over the highest in free energy of the top and the two sides, with no tunnelling, diffusion or count of equivalent paths. Where two fragments meet, a constant is per site, and is to be multiplied by both coverages. The adsorbate's atoms vibrate harmonically on a rigid slab, with imaginary modes and those under 50 cm⁻¹ raised to that, which understates the entropy of what is loosely bound.", "°C": [200, 300, 400], "forward": {"rev-vdW-DF2_zero_point_change_to_the_top_eV": -0.03, "rev-vdW-DF2_prefactor_over_the_top_at_300_°C_per_s": "7.2e+12", "log10_rate_constant_per_s": {"rev-vdW-DF2": [6.4, 7.6, 8.4], "r²SCAN+rVV10": [6.3, 7.5, 8.3], "optB88-vdW": [5.7, 7.0, 7.9], "RPBE": [6.4, 7.6, 8.4], "range": [0.7, 0.6, 0.5], "range_without_RPBE": [0.7, 0.6, 0.5]}}, "backward": {"rev-vdW-DF2_zero_point_change_to_the_top_eV": -0.01, "rev-vdW-DF2_prefactor_over_the_top_at_300_°C_per_s": "3.1e+12", "log10_rate_constant_per_s": {"rev-vdW-DF2": [5.3, 6.6, 7.5], "r²SCAN+rVV10": [5.1, 6.4, 7.3], "optB88-vdW": [5.4, 6.6, 7.5], "RPBE": [5.6, 6.8, 7.7], "range": [0.5, 0.4, 0.4], "range_without_RPBE": [0.3, 0.2, 0.2]}}, "from_the_gas": {"about": "Of an ideal gas that is trapped at every collision, and then either leaves or takes this step, on 15 sites a nm².", "collisions_per_site_and_s_at_10_Pa": [5200.0, 4700.0, 4400.0], "log10_chance_per_collision": {"rev-vdW-DF2": [0.0, 0.0, 0.0], "r²SCAN+rVV10": [0.0, 0.0, 0.0], "optB88-vdW": [0.0, 0.0, 0.0], "RPBE": [0.0, -0.1, -0.6], "range": [0.0, 0.1, 0.6], "range_without_RPBE": [0.0, 0.0, 0.0]}}}, "in_rev-vdW-DF2": {"apart": {"Al(N(CH3)2)2I*": "Al to 1 Al; N to 1 Al (×2)", "Al(N(CH3)2)2*": "Al to 3 Al and 2 Cu; N to 1 Al (×2)", "I*": "I to 2 Al"}, "along_the_path": {"before": {"eV_against_the_top_on_the_structures_mesh": -0.53, "parting_Al1–I20_Å": 2.58, "bonded": "Al to 2 Al and 1 Cu; N to 1 Al (×2)"}, "top": {"eV_against_the_top_on_the_structures_mesh": 0.0, "parting_Al1–I20_Å": 3.52, "bonded": "Al to 2 Al and 1 Cu; N to 1 Al (×2); I to 1 Al"}, "after": {"eV_against_the_top_on_the_structures_mesh": -0.08, "parting_Al1–I20_Å": 4.96, "bonded": "Al to 2 Al and 1 Cu; N to 1 Al (×2); I to 2 Al"}}, "at_the_top": {"bonds_to_the_slab_Å": {"Al1–Cu(s)": [2.28], "Al1–Al(s)": [2.72, 2.81], "N6–Al(s)": [2.1], "N15–Al(s)": [2.1], "I20–Al(s)": [2.75]}, "own_bonds_Å": {"Al1–N6": 1.96, "C2–N6": 1.49, "N6–C7": 1.48, "Al1–N15": 1.95, "C11–N15": 1.48, "N15–C16": 1.49}, "bader_charge_e": -0.65, "bader_charges_e": {"Al1": 1.84, "C2": 0.28, "N6": -1.49, "C7": 0.3, "C11": 0.3, "N15": -1.5, "C16": 0.28, "I20": -0.72}, "work_function_eV": {"clean": 4.09, "with_it": 3.46}, "d_band_centre_of_the_bonded_atoms_when_clean_eV": -3.45, "largest_move_of_a_slab_atom_Å": 0.37, "wavenumbers_cm-1": "28i 30 78 84 96 116 142 145 154 184 193 218 230 237 245 258 269 306 343 372 400 407 502 532 874 886 1010 1012 1073 1076 1084 1087 1132 1134 1200 1200 1382 1386 1400 1410 1414 1419 1426 1428 1436 1440 1447 1453 2896 2900 2902 2906 2950 2954 2960 2962 2987 2998 3017 3029", "structure_Å": "Al1 0.00 0.00 1.92; C2 2.17 -1.42 3.06; H3 2.00 -1.24 4.14; H4 3.21 -1.76 2.92; H5 1.50 -2.23 2.73; N6 1.92 -0.18 2.28; C7 2.80 0.88 2.81; H8 3.85 0.54 2.80; H9 2.54 1.14 3.85; H10 2.74 1.79 2.19; C11 0.01 2.86 2.65; H12 0.93 2.90 2.05; H13 -0.51 3.82 2.49; H14 0.27 2.77 3.71; N15 -0.85 1.73 2.22; C16 -2.09 1.78 3.04; H17 -2.60 2.74 2.87; H18 -2.77 0.97 2.75; H19 -1.85 1.68 4.11; I20 -2.80 -1.97 2.73; Cu(s) -0.36 -0.74 -0.21; Al(s) -1.35 1.60 0.19; Al(s) 2.18 -0.54 0.23; Al(s) -2.80 -1.01 0.16"}}, "notes": ["No barrier was sought between the gas and its adsorbed state."], "run_times": ["a search for a fragment's poses with the learned potential PET-MAD (135 atoms): 1,501 s on 16 vCPUs (Intel Xeon).", "a search for a step's saddles with the learned potential PET-MAD (135 atoms): 1,079 s on 16 vCPUs (Intel Xeon).", "rev-vdW-DF2 search for a saddle and its ends in our DFT code, with the learned potential PET-MAD choosing the steps (135 atoms): 1,238 s on 16 vCPUs (AMD EPYC).", "rev-vdW-DF2 relaxation of a slab in our DFT code (115 atoms): 109 s on 16 vCPUs (Intel Xeon).", "rev-vdW-DF2 single point on a slab in our DFT code, with a search for lower electronic states, 3 runs (115 to 135 atoms): 61 to 696 s each on 16 vCPUs (AMD EPYC, Intel Xeon).", "r²SCAN+rVV10 single point on a slab in our DFT code, with a search for lower electronic states, 2 runs (115 to 135 atoms): 171 to 242 s each on 16 vCPUs (AMD EPYC).", "optB88-vdW single point on a slab in our DFT code, with a search for lower electronic states, 2 runs (115 to 135 atoms): 167 to 266 s each on 16 vCPUs (Intel Xeon).", "RPBE single point on a slab in our DFT code, with a search for lower electronic states, 2 runs (115 to 135 atoms): 43 to 86 s each on 16 vCPUs (AMD EPYC).", "searches for saddles and their ends with a learned potential, and not DFT (135 atoms): 30 s on one shared H100.", "rev-vdW-DF2 force constants of an adsorbate by finite differences in our DFT code, 4 runs (135 atoms): 895 to 1,938 s each on 16 vCPUs (AMD EPYC, Intel Xeon)."]}